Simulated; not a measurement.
{"formula": "Rb6RaI8", "space_group": "Fm-3m", "property": "relaxed structure and formation energy", "method": {"name": "r²SCAN+rVV10", "program": "our DFT code", "known_error": "On compounds with a large volume per atom in our tests, it missed measured formation enthalpies by 0.06 eV per atom and volumes by 1.7% on average."}, "notes": ["A learned potential took the relaxation's first steps, and DFT finished it. No distortion of lower symmetry was looked for, except any that an order of spins or orbitals brings, so the crystal may be unstable against one.", "The values with spin–orbit coupling rest on a further run, with no atom moved. All the others leave it out. In our tests on six compounds, our DFT code and VASP differed by 0.01 eV per atom on average in the coupling's effect on the formation energy.", "The hull is built from a list of measured and predicted phases of these elements, in the same method. Most of those were relaxed by a learned potential and then loosely by DFT, which in a few left the potential's cell as it was.", "A label such as I1 counts that element's sites, in the structure's order.", "The formation energy is relative to bcc Rb, bcc Ra and solid I₂.", "Our list of phases has no other structure of this formula, so none was compared.", "Nearly all the compounds of Ra from which the hull is built are copies of like elements' compounds, so a missing competing phase is likelier than usual.", "Radium has no stable isotope, so this crystal is radioactive.", "The gap of a halide in r²SCAN+rVV10 is typically 25 to 35% too narrow, by our tests.", "With spin–orbit coupling a gap in r²SCAN+rVV10 is usually too narrow, so it needn't be nearer the real one than the gap without."], "structure": {"cell": {"a": 14.626}, "sites": [["Rb", "24d", 0, 0.25, 0.25], ["Ra", "4a", 0, 0, 0], ["I", "8c", 0.25, 0.25, 0.25], ["I", "24e", 0.2407, 0, 0]], "relaxed_in": "r²SCAN+rVV10", "before_relaxation": {"source": "a guess, made by putting other elements into another crystal's structure, with its cell estimated from like compounds, by learned potentials and a fit to DFT's volumes", "space_group": "Fm-3m", "cell": {"a": 14.853}, "sites": [["Rb", "24d", 0, 0.25, 0.25], ["Ra", "4a", 0, 0, 0], ["I", "8c", 0.25, 0.25, 0.25], ["I", "24e", 0.2393, 0, 0]]}}, "values": {"formation_energy_eV_per_atom": -1.749, "energy_above_hull_meV_per_atom": 32, "cohesive_energy_eV_per_atom": 2.97, "band_gap_eV": 4.5, "gap_is_direct": true, "least_direct_gap_eV": 4.5, "density_g_per_cm3": 3.72, "volume_Å3_per_atom": 52.14, "magnetic_order": "none", "formation_energy_with_spin_orbit_eV_per_atom": -1.735, "band_gap_with_spin_orbit_eV": 4.18, "least_direct_gap_with_spin_orbit_eV": 4.18, "dimensions_of_bonding": 3, "is_polar": false, "nearest_neighbours_Å": {"Ra–I": 3.52, "Rb–I": 3.66}, "neighbours": {"Rb": "6 I at 3.66 Å [RbI₆ octahedron, angles 86 to 94°]", "Ra": "6 I at 3.52 Å [RaI₆ octahedron]", "I1": "6 Rb at 3.66 Å", "I2": "1 Ra at 3.52 Å and 4 Rb at 3.66 Å"}, "lowest_mixture_of_other_formulas": [{"formula": "RbI", "space_group": "Fm-3m", "share_of_atoms": 0.8, "formation_energy_eV_per_atom": -1.71, "structure_is_from": "the Materials Project"}, {"formula": "RaI2", "space_group": "Pnma", "share_of_atoms": 0.2, "formation_energy_eV_per_atom": -2.064, "structure_is_by_analogy": true}], "energy_above_that_mixture_meV_per_atom": 32}, "notes_on_the_results": {"notes": ["The relaxed crystal is itself among the listed phases, one built by analogy with a form of Rb₆BaI₈.", "No moments survive from a start with parallel spins.", "The band gap is direct, at Γ."]}, "run_times": {"relaxation_and_ground_state": ["The learned potential PET-MAD, first guess at the structure, which DFT may not use (15 atoms): 12 s on 4 vCPUs (AMD EPYC).", "Our DFT code, r²SCAN+rVV10 single point, 2 runs (15 atoms): 51 s (2×2×2 k-mesh) and 2.4 min (16 k-points, spin-polarised) on 4 vCPUs (Intel Xeon).", "Our DFT code, r²SCAN+rVV10 relaxation (15 atoms, 16 k-points, 5 steps): 3.7 min on 4 vCPUs (Intel Xeon).", "Our DFT code, r²SCAN+rVV10 relaxation (15 atoms, 4×4×4 k-mesh, 2 steps): 41 s on 16 vCPUs (Intel Xeon).", "Our DFT code, r²SCAN+rVV10 single point with band energies, 2 runs (15 atoms, 16 k-points): 51 s (bands at 2 k-points) and 76 s (bands at 8 k-points) on 4 vCPUs (Intel Xeon).", "Our DFT code, r²SCAN+rVV10+SOC single point with band energies, 2 runs (15 atoms, 2×2×2 k-mesh): 2.5 min (bands at 5 k-points) and 5.5 min (with a search for the band edges over many further k-points) on 16 vCPUs (Intel Xeon).", "Together these used 2.9 vCPU-hours."]}}